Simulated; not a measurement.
{"formula": "AcHS", "space_group": "P6_3/mmc", "property": "electric field gradients and quadrupole couplings", "method": {"name": "r²SCAN", "program": "dft", "known_error": "In our tests on 74 crystals, 83 quadrupole couplings of various elements lay typically 10% from the measured ones, and within 25% four times in five, though small ones can be far off."}, "notes": ["The gradients are for atoms at rest. Vzz is the tensor's principal value of largest size. A coupling is the size of eQVzz/h, for the isotope's tabulated quadrupole moment Q (Stone, IAEA, INDC(NDS)-0833, 2021).", "We haven't compared a gradient at Ac with measurement, so the known error doesn't cover it.", "Our tests had no ²H.", "The values leave out spin–orbit coupling.", "The remaining notes are on the crystal's structure and ground state.", "The gap in r²SCAN is typically 20 to 30% too narrow, by our tests."], "structure": {"cell": {"a": 4.233, "c": 7.865}, "sites": [["Ac", "2c", "1/3", "2/3", 0.25], ["H", "2d", "1/3", "2/3", 0.75], ["S", "2a", 0, 0, 0]], "relaxed_in": "r²SCAN", "starting_structure": "a calculated one from the Alexandria database"}, "values": {"sites": {"Ac": {"Vzz_1e21_V_per_m2": 22.0, "asymmetry": 0.0}, "H": {"Vzz_1e21_V_per_m2": -0.35, "asymmetry": 0.0, "isotope": "2H", "quadrupole_coupling_size_MHz": 0.024, "highest_NQR_line_MHz": 0.018}, "S": {"Vzz_1e21_V_per_m2": 0.24, "asymmetry": 0.0, "Vzz_axis": "along c", "isotope": "33S", "quadrupole_coupling_size_MHz": 0.397, "highest_NQR_line_MHz": 0.198}}}, "ground_state": {"method": "r²SCAN", "program": "dft", "energy_above_hull_meV_per_atom": 0, "magnetic_order": "none"}, "notes_on_the_results": {"notes": ["By Löwdin's projections, S's p orbital along the axis of Vzz holds 1.52 electrons, and the two across it 1.55 each on average. These counts move charge from anions to cations, so they compare only between sites with like neighbours, and to about 0.03 electron. In our tests an imbalance of under 0.2 electron followed the gradient poorly."]}, "run_times": {"this_property": ["r²SCAN single point with electric field gradients (6 atoms, 405 k-points): 4 s on 4 vCPUs (AMD EPYC).", "r²SCAN single point (6 atoms, 405 k-points): 12 s on 4 vCPUs (Intel Xeon).", "Together these used 64 vCPU-seconds."]}}